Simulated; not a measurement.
{"formula": "Au5CdAl2", "space_group": "Immm", "property": "Mössbauer parameters", "of": {"nucleus": "197Au"}, "method": {"name": "r²SCAN", "program": "dft", "known_error": "Those of linear gold(I) were 11 to 38% too small, and those of square-planar gold(III) up to 1.9 mm/s off, most of all where the measured one is near zero."}, "notes": ["Spin–orbit coupling is left out, which can move the gradients at and beside Au. In our tests it moved some heavy elements' by next to nothing, and Bi's in Bi₂Se₃ by over half.", "The line was fitted to shifts from −1.47 to +2.45 mm/s, so one outside that range may be further off."], "caution": "Some of these results are doubtful; see the notes after them.", "values": {"sites": {"Au1": {"isomer_shift_mm_per_s": null, "quadrupole_splitting_mm_per_s": 0.47, "Vzz_1e21_V_per_m2": 4.45, "asymmetry": 0.18, "Vzz_axis": "along a"}, "Au2": {"isomer_shift_mm_per_s": null, "quadrupole_splitting_mm_per_s": -2.19, "Vzz_1e21_V_per_m2": -20.6, "asymmetry": 0.09, "Vzz_axis": "towards a neighbouring Au"}}}, "structure": {"cell": {"a": 4.006, "b": 5.654, "c": 13.064}, "sites": [["Au", "2a", 0, 0, 0], ["Au", "8l", 0, 0.25, 0.3709], ["Cd", "2d", 0.5, 0, 0.5], ["Al", "4i", 0, 0, 0.2084]], "relaxed_in": "r²SCAN", "starting_structure": "a calculated one from the Alexandria database"}, "ground_state": {"method": "r²SCAN", "program": "dft", "energy_above_hull_meV_per_atom": 8, "magnetic_order": "none"}, "notes_on_the_results": {"notes": ["The parameters are for atoms at rest. Velocities are for the γ ray of 77.3 keV. The splitting has the sign of eQVzz, for the ground level's tabulated quadrupole moment Q of +547 mb (Stone, IAEA, INDC(NDS)-0833, 2021). A site's number counts its element's sites in the structure's order.", "At Au1 the isomer shift comes out as +1.38 mm/s.", "At Au1, a coarser mesh of k-points changes the quadrupole splitting by 0.05 mm/s.", "At Au2 the isomer shift comes out as +3.20 mm/s.", "By Löwdin's projections in the DFT code, Au1's d orbitals hold 9.73 electrons, and dxy + dx²−y² − (dxz + dyz)/2 − dz² is −0.05, with z along the axis of Vzz; Au2's d orbitals hold 9.68 electrons, and dxy + dx²−y² − (dxz + dyz)/2 − dz² is +0.02, with z along the axis of Vzz. These counts move charge from anions to cations, so they compare only between sites with like neighbours, and to about 0.03 electron. A positive imbalance makes Vzz more positive, but uneven p orbitals, which aren't counted, often outweigh it.", "The isomer shift is against a source in Pt, from the density at the nucleus by a straight line that is fitted to the measured shifts of 12 sites. It misses those by nearly a fifth of their range, so the shift isn't given as a value."]}, "run_times": {"this_property": ["r²SCAN single point with electric field gradients (8 atoms, 3,000 k-points): 75 s on 4 vCPUs (Intel Xeon).", "r²SCAN single point with electric field gradients on a coarser k-mesh as a check (8 atoms, 1,296 k-points): 73 s on 4 vCPUs (Intel Xeon).", "r²SCAN single point (8 atoms, 576 k-points): 13 s on 4 vCPUs (AMD EPYC).", "Together these used 11 vCPU-minutes."]}}